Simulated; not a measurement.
{"formula": "CaMg3Ga2", "space_group": "C2/m", "property": "optical response and colour of a metal", "method": {"name": "r²SCAN", "program": "dft", "known_error": "In our tests on 21 metals, its reflectance near 633 nm missed the measured one by 4 percentage points in the median, but by 19 to 28 in copper, TiN and AuAl₂, and in an earlier test by 38 in VN."}, "notes": ["The spectrum is that of independent particles, without local fields or spin–orbit coupling. The free electrons' damping isn't calculated, but taken as 0.1 eV. The transitions between bands are smeared by 0.1 eV, and their lifetimes, which would smooth peaks and dips, are left out.", "A reflectance is a flat surface's at normal incidence, and the colour is that of its mirror reflection in daylight. They and ε are means over polarisations. The film is free-standing and has that mean ε, and the sunlight is AM1.5G. The sphere is far smaller than the wavelength, and a value for a range is a mean over photon energy.", "The lowest plasmon is taken as the first energy at which ε₁ rises through zero with an ε₂ under 2, or under 5 if that zero is sharp. The strongest peak of energy loss can lie far higher. Over 8 eV ε₁ often grazes zero, so the plasmon can be many eV wide, and another zero could have counted. Its energy hasn't been tested against measurement."], "values": {"unscreened_plasma_energy_of_free_electrons_eV": 3.94, "least_unscreened_plasma_energy_over_polarisations_eV": 3.25, "polarisation_of_plasmon_and_onset": "in the direction in which the crystal conducts best", "lowest_plasmon_eV": 12.09, "interband_onset_eV": null, "reflectance_percent": {"450 nm": 63, "550 nm": 61, "633 nm": 63, "650 nm": 63}, "permittivity_at_633_nm": {"ε1": -6.4, "ε2": 24}, "interband_ε2": {"0.5 eV": 45, "0.75 eV": 35, "1 eV": 35, "1.25 eV": 36, "1.5 eV": 28, "2 eV": 23, "3 eV": 13, "5 eV": 3.2}, "plasmonic_quality_−ε1/ε2_at_633_nm": 0.27, "colour_CIELAB": {"L*": 83, "a*": 1, "b*": -1, "C*": 2}, "sunlight_absorbed_by_an_opaque_piece_percent": 37, "daylight_through_a_10_nm_film_percent": 20, "width_of_hyperbolic_range_eV": 0.0, "absorption_of_a_small_sphere_in_water_um2_per_um3": {"400 to 700 nm": 13, "700 to 1350 nm": 4.5}, "mean_interband_ε2_from_800_to_2500_nm": 35}, "structure": {"cell": {"a": 16.164, "b": 4.494, "c": 8.456, "beta": 116.9}, "sites": [["Ca", "4i", 0.1451, 0, 0.0747], ["Mg", "4i", 0.0373, 0, 0.3617], ["Mg", "4i", 0.3175, 0, 0.5441], ["Mg", "4i", 0.3922, 0, 0.2814], ["Ga", "4i", 0.197, 0, 0.7017], ["Ga", "4i", 0.4824, 0, 0.8457]], "relaxed_in": "r²SCAN", "starting_structure": "a calculated one from the Alexandria database"}, "ground_state": {"method": "r²SCAN", "program": "dft", "energy_above_hull_meV_per_atom": 26, "magnetic_order": "none"}, "notes_on_the_results": {"notes": ["The free electrons' plasma energy is 3.94 eV (4.4 along b, 4.1 at 19° from a and 3.2 at 46° from c). The plasmon is given for light polarised in the direction in which the crystal conducts best. That polarisation's ε₁ first rises through zero at 1.19 eV, but with an ε₂ of 20 that is too damped to count as a plasmon. The lowest zero that is sharp, or has little loss, is the plasmon at 12.09 eV.", "For light polarised in the direction in which the crystal conducts best, the ε₂ of the transitions between bands is already over 1 at 0.3 eV, the lowest energy that is looked at, so no onset is given. A clear window, in which it stays under 1 just above the plasmon, is looked for only where the plasmon lies under 5 eV.", "At 633 nm, by axis, ε is −12 + 20i at 6° from a, −8.8 + 28i along b and 1.1 + 24i nearly perpendicular to the ab plane. Depending on the polarisation, the reflectance runs from 56 to 67%, a contrast of 10 points by the unrounded values.", "The absorption of a small sphere of it in water has no strong, clear peak between 0.5 and 5 eV, but rises to 144 μm² per μm³ by 5 eV. The sphere's plasmon needs ε₁ near −3.5 and a small ε₂.", "From 0.56 eV to 2.05 eV, ε₁ is negative for one polarisation and positive for another. But to count as hyperbolic it has to be larger in size than ε₂ in both, and no such range is 0.05 eV wide. Within that stretch it comes nearest at 1.56 eV, where ε is −15 + 32i at 6° from a and 12 + 24i along b.", "The remaining notes are on the crystal's structure and ground state.", "Another structure of this formula, one from Alexandria in space group Immm, lies 9 meV per atom below the crystal."]}, "run_times": {"this_property": ["r²SCAN single point with independent-particle optics (12 atoms, 225 k-points, 155 bands, k·p interpolation between the k-points): 58 s on 16 vCPUs (AMD EPYC)."]}}